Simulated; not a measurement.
{"series": "Capture at the (-3/-4) level of defects on a site of Si in β-Si₃N₄", "what_changes": "the atom that is put in", "about": "These values are gathered from the members' own records, and the series may have further members that aren't given here. A pair of members is compared in the methods that have both. The methods disagree on it if two put it in opposite orders, each by more than any stated margin, and it's otherwise too close to tell if one is within that margin. Signs are counted likewise. A percentage is null where the mean size is within the margin. Agreement between methods doesn't show that they're right.", "quantities": [{"quantity": "the level above the valence band, in eV"}, {"quantity": "the mean of the two charges' relaxation energies, in eV", "methods_and_checks": ["DFT, in supercells of 120 to 224 sites, with the screened hybrid HSE06, r²SCAN with 1/ε∞ of exact exchange (DD-r²SCAN), the middle-range hybrid HISS and plain r²SCAN. Each has its own band edges and its own curves, along the line between the two charges' minima. A small v is a vacancy. These missed their lab check: 20 in HSE06, mostly in GaN, were too large by 0.17 eV on average (53% of their mean), as an offset and not a factor, though changes within a host were good to 28%."], "members": [{"member": "v_Si", "note": "Its own record has further notes.", "HSE06": 0.83, "DD-r²SCAN": 0.89, "HISS": 0.94, "r²SCAN": 0.73}, {"member": "C_Si", "note": "-3 is never the stable charge. Its own record has further notes. In C_Si(-4), C has left its site.", "HSE06": 1.96, "DD-r²SCAN": 2.12, "HISS": 2.15, "r²SCAN": 1.88}, {"member": "Rh_Si", "note": "-3 is never the stable charge. Its own record has further notes.", "HSE06": 1.02, "DD-r²SCAN": 1.07, "HISS": 1.04, "r²SCAN": 1.0}, {"member": "Pd_Si", "note": "Its own record has further notes.", "HSE06": 1.11, "r²SCAN": 1.01}, {"member": "Re_Si", "note": "-4 is never the stable charge. Its own record has further notes.", "HSE06": 1.06}, {"member": "Os_Si", "note": "-4 is never the stable charge. Its own record has further notes.", "HSE06": 1.0, "DD-r²SCAN": 1.07, "r²SCAN": 0.94}, {"member": "Ir_Si", "note": "Its own record has further notes.", "HSE06": 1.14, "DD-r²SCAN": 1.23, "HISS": 1.26, "r²SCAN": 1.07}, {"member": "Pt_Si", "note": "Its own record has further notes.", "HSE06": 1.13, "DD-r²SCAN": 1.2, "HISS": 1.24, "r²SCAN": 1.06}, {"member": "Hg_Si", "note": "-3 is never the stable charge. Its own record has further notes. In Hg_Si(-3), Hg has left its site. In Hg_Si(-4), Hg has left its site.", "HSE06": 0.98, "DD-r²SCAN": 1.02, "HISS": 1.06, "r²SCAN": 0.92}], "agreement": {"margin": 0.03, "all methods": {"on_each_member's_sign": {"agree": 8, "disagree": 0}, "on_each_pair's_order": {"agree": 21, "disagree": 0, "too_close_to_tell": 7}}, "r²SCAN against HSE06": {"on_each_member's_sign": {"agree": 8, "disagree": 0}, "on_each_pair's_order": {"agree": 22, "disagree": 0, "too_close_to_tell": 6}, "mean_difference": -0.07, "mean_absolute_difference_as_percent_of_the_mean_size": 6.1, "mean_absolute_difference_in_changes_between_members_as_percent_of_their_mean_size": 8.9}, "DD-r²SCAN against HSE06": {"on_each_member's_sign": {"agree": 7, "disagree": 0}, "on_each_pair's_order": {"agree": 18, "disagree": 0, "too_close_to_tell": 3}, "mean_difference": 0.0771, "mean_absolute_difference_as_percent_of_the_mean_size": 6.7, "mean_absolute_difference_in_changes_between_members_as_percent_of_their_mean_size": 11.7}, "HISS against HSE06": {"on_each_member's_sign": {"agree": 6, "disagree": 0}, "on_each_pair's_order": {"agree": 13, "disagree": 0, "too_close_to_tell": 2}, "mean_difference": 0.105, "mean_absolute_difference_as_percent_of_the_mean_size": 8.9, "mean_absolute_difference_in_changes_between_members_as_percent_of_their_mean_size": 15.5}}}, {"quantity": "the classical barrier to capturing an electron, in eV, where the level is in the gap and the curves give one under 2.5", "methods_and_checks": ["DFT, in supercells of 120 to 224 sites, with the screened hybrid HSE06, r²SCAN with 1/ε∞ of exact exchange (DD-r²SCAN), the middle-range hybrid HISS and plain r²SCAN. Each has its own band edges and its own curves, along the line between the two charges' minima. A small v is a vacancy. These missed their lab check: half of 16 in HSE06 were 0.12 to 2.3 eV where the measured activation energy is under 0.09, so a high one doesn't show that the real capture is slow."], "members": [{"member": "v_Si", "note": "Its own record has further notes."}, {"member": "C_Si", "note": "-3 is never the stable charge. Its own record has further notes. In C_Si(-4), C has left its site."}, {"member": "Rh_Si", "note": "-3 is never the stable charge. Its own record has further notes.", "HSE06": 0.01, "HISS": 0.04, "r²SCAN": 0.01}, {"member": "Pd_Si", "note": "Its own record has further notes.", "HSE06": 0.0, "r²SCAN": 0.01}, {"member": "Re_Si", "note": "-4 is never the stable charge. Its own record has further notes."}, {"member": "Os_Si", "note": "-4 is never the stable charge. Its own record has further notes.", "HSE06": 0.0, "DD-r²SCAN": 0.08, "r²SCAN": 0.01}, {"member": "Ir_Si", "note": "Its own record has further notes.", "HSE06": 0.01, "HISS": 0.05, "r²SCAN": 0.01}, {"member": "Pt_Si", "note": "Its own record has further notes.", "HSE06": 0.03, "HISS": 0.06, "r²SCAN": 0.02}, {"member": "Hg_Si", "note": "-3 is never the stable charge. Its own record has further notes. In Hg_Si(-3), Hg has left its site. In Hg_Si(-4), Hg has left its site.", "HSE06": 0.0, "DD-r²SCAN": 0.04, "HISS": 0.0, "r²SCAN": 0.0}]}]}